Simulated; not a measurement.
{"property": "how strain changes a hop's barrier", "host": "zinc-blende BN", "formula": "BN", "defect": "an interstitial Mn", "symbol": "Mn_i", "method": "Plane-wave PAW DFT, in a supercell of 256 sites with one k-point away from Γ, Gaussian smearing of 0.01 eV and no symmetry, at 0 K and without vibrations, dispersion or spin–orbit coupling. The starts are the lowest form and the highest saddle of the lowest path for long-range travel that a search with elastic bands had found in r²SCAN, without strain and with an older build. r²SCAN relaxed the atoms to 0.005 eV/Å without strain, and to 0.01 at each strain of the series. The saddle, to twice those forces, came from a minimum-mode search that tested its curvature and order once but not its ends, and was mostly followed by relaxations across that mode and our own Newton steps along it. HSE06 and PBEsol each moved the atoms again, without strain. Each method has its own lattice and elastic constants, and its cutoff's middle is 570 eV in r²SCAN, 510 eV in HSE06 and 510 eV in PBEsol. Each relaxed cell was searched for lower electronic states, with an open shell's net spin held. A strained one starts from the unstrained structure and magnetic order, so another form may come lower under strain. Dipoles come from the stress less the perfect supercell's, averaged over the defect's own symmetry.", "known_error": "This kind missed its check against measurements. The main methods missed five measured migration volumes, all small, by 93% of their mean size on average. Only one was in a host with a gap, germanium, where r²SCAN has the right sign but over twice the size. No saddle's anisotropy was checked. A migration volume can depend on the supercell's size, mostly in oxides and Ge. In r²SCAN a larger supercell changed 13 of 77 migration volumes by over 10% and 0.5 Å³, with a median of 19% among those. Ten of them were among the 32 in oxides, and two among the five in Ge.", "definitions": "Strain and stress are positive in tension. The conventional cell's a lies along x and its b in the plane of x and y, and tensors are listed as xx, yy, zz, yz, xz and xy. The elastic dipole is minus the formation energy's slope in the strain, with the atoms' chemical potentials fixed. The relaxation volume is that energy's slope in the pressure, where 1 Å³ is 6.24 meV/GPa. It's the crystal's change of volume at a fixed number of sites. An atom's listed neighbours are only its nearest, and may leave out bonds that are over about a tenth longer. The barrier is the saddle's energy over the lowest form's, which needn't lie beside it, and leaves out the defect's formation. The migration dipole is the saddle's less the mean over the lowest form's orientations, and a positive migration volume means that pressure raises the barrier. Under biaxial strain the crystal is a film on the named plane with a free face, and under uniaxial stress a bar along the named direction with free sides, both by linear elasticity. Planes or directions that are alike in r²SCAN are listed apart where another method tells them apart. They may be alike only by chance. Otherwise that method's state has less symmetry, or a slight distortion was averaged away in r²SCAN, and then which of them is singled out is arbitrary. Slopes are for the printed orientation under each equivalent plane or direction. The series takes at each sign the one that lowers the energy most, as if the defect could turn, and does so for the form and the saddle separately, so it gives the easiest copy of this hop, which needn't be enough for long-range travel. The barrier's slopes hold only while a strain splits the lowest form's orientations by less than kT.", "notes": ["By the search, a change of spin on the way could lower the barrier.", "This charge needn't be the stable one at a given Fermi level.", "At a biaxial strain of -1% in r²SCAN, the saddle may have changed its form, as an atom moved 0.23 Å and its energy is 36 meV higher than the stresses account for.", "At a uniaxial strain of +1% in r²SCAN, the saddle may have changed its form, as an atom moved 0.24 Å and its energy is 24 meV higher than the stresses account for.", "At some strains the program doubted the state or energy of the saddle (changed_orbitals)."], "host_crystal": {"space_group": "F-43m", "a_b_c_Å": {"r²SCAN": [3.61, 3.61, 3.61], "HSE06": [3.596, 3.596, 3.596], "PBEsol": [3.606, 3.606, 3.606]}, "volume_per_atom_Å3": {"r²SCAN": 5.88, "HSE06": 5.81, "PBEsol": 5.86}, "bulk_modulus_GPa": {"r²SCAN": 390, "HSE06": 404, "PBEsol": 386}, "elastic_constants_in_r²SCAN_GPa": {"C11": 823, "C12": 174, "C44": 467}, "band_gap_eV": {"r²SCAN": 5.0, "HSE06": 5.8, "PBEsol": 4.29}, "gap_under_pressure_meV_per_GPa": {"r²SCAN": 3.3, "HSE06": 3.3, "PBEsol": 2.7}}, "lowest_form": {"charge": 0, "net_spin_μB": 1, "structure_in_r²SCAN": {"point_group_within_0.04_Å": "m", "in_words": "One Mn lies between the sites, with 4 B at 1.79 to 1.87 Å and 6 N at 1.91 to 2.06 Å. One B has 3 N at 1.43 to 1.50 Å and 1 Mn at 1.79 Å, and lies 0.49 Å from a site of B, which in the perfect crystal has 4 neighbours at a mean 1.56 Å. The host's other largest moves are B by 0.33 Å, B by 0.33 Å, N by 0.31 Å and N by 0.31 Å. The largest moments, in μB, are 0.70 on Mn.", "nearest_atoms_Å": ["B -0.57 -0.57 -0.40", "Mn 0.57 0.57 0.40", "N -1.22 -1.22 -1.49", "N -1.34 0.48 0.33", "N 0.48 -1.34 0.33", "B 1.82 -0.09 1.51", "B -0.09 1.82 1.51", "B 1.68 1.68 -0.60", "N 0.80 0.80 -1.49", "N 0.73 0.73 2.35", "N 2.62 0.73 0.45", "N 0.73 2.62 0.45"]}, "Bader_charges_and_volumes_in_r²SCAN": "Mn +0.55 e and 7.0 Å³; B +2.08 e and 1.8 Å³; the perfect host's B +2.26 e and 1.5 Å³; the perfect host's N -2.26 e and 10.3 Å³", "elastic_dipole_eV": {"r²SCAN": [41.8, 41.8, 35.9, 5.8, 5.8, 23.1], "HSE06": [42.1, 42.1, 35.9, 5.7, 5.7, 23.0], "PBEsol": [38.7, 38.7, 35.2, 4.9, 4.9, 21.2]}, "relaxation_volume_Å3": {"r²SCAN": 16.4, "HSE06": 15.9, "PBEsol": 15.6}}, "saddle": {"charge": 0, "net_spin_μB": 1, "structure_in_r²SCAN": {"point_group_within_0.04_Å": "3", "in_words": "One Mn lies between the sites, with 3 B at 1.83 Å, 3 N at 1.83 Å, 1 N at 2.31 Å and 4 B at 2.31 to 2.42 Å. One B has 3 N at 1.45 to 1.58 Å and 1 Mn at 1.83 Å, and lies 0.44 Å from a site of B, which in the perfect crystal has 4 neighbours at a mean 1.56 Å. The host's other largest moves are B by 0.44 Å, B by 0.44 Å, N by 0.39 Å and N by 0.39 Å. The largest moments, in μB, are 0.97 on Mn.", "nearest_atoms_Å": ["B -0.39 0.81 0.17", "Mn 0.39 -0.81 -0.17", "N -1.04 1.52 1.26", "N -1.27 -0.12 -0.56", "N 0.78 1.48 -0.63", "B 0.04 -1.59 -1.80", "B 2.01 -1.16 0.61", "N 1.08 -0.43 1.48", "N 0.78 -2.47 -0.86", "B 1.72 0.52 -1.51", "N -0.94 -2.14 1.16", "B 0.00 -1.27 2.17", "B -0.07 -3.15 0.22", "B -1.95 -1.20 0.29"]}, "Bader_charges_and_volumes_in_r²SCAN": "Mn +0.82 e and 7.1 Å³; B +1.89 e and 2.3 Å³", "elastic_dipole_eV": {"r²SCAN": [45.8, 45.8, 45.8, 14.5, 14.5, -14.5], "HSE06": [45.9, 45.0, 46.7, 13.7, 15.8, -14.4], "PBEsol": [49.1, 36.7, 35.1, 7.3, 7.9, -28.8]}, "relaxation_volume_Å3": {"r²SCAN": 18.8, "HSE06": 18.2, "PBEsol": 16.7}}, "hop": {"largest_moves_between_its_ends": "Mn by (-0.8, -0.7, 0.6) Å", "barrier_eV": {"r²SCAN": 1.88, "HSE06": 1.86, "PBEsol": 2.21}, "migration_dipole_eV": {"r²SCAN": [6.0, 6.0, 6.0, 14.5, 14.5, -14.5], "HSE06": [5.8, 5.0, 6.6, 13.7, 15.8, -14.4], "PBEsol": [11.6, -0.8, -2.4, 7.3, 7.9, -28.8]}, "migration_volume_Å3": {"r²SCAN": 2.5, "HSE06": 2.3, "PBEsol": 1.2}, "slopes_of_the_barrier": {"meV_per_%_of_biaxial_strain": {"(0 0 1)": {"r²SCAN": -94, "HSE06": -79, "PBEsol": -119}, "(0 1 0)": {"r²SCAN": -94, "HSE06": -103, "PBEsol": -95}, "(1 0 0)": {"r²SCAN": -94, "HSE06": -90, "PBEsol": 86}}, "meV_per_%_of_strain_under_uniaxial_stress": {"[1 1 0]": {"r²SCAN": 97, "HSE06": 103, "PBEsol": 225}, "[1 -1 0]": {"r²SCAN": -192, "HSE06": -183, "PBEsol": -345}, "[1 0 -1]": {"r²SCAN": 97, "HSE06": 105, "PBEsol": 30}, "[0 1 1]": {"r²SCAN": -192, "HSE06": -181, "PBEsol": -28}, "[0 1 -1]": {"r²SCAN": 97, "HSE06": 90, "PBEsol": 115}, "[1 0 1]": {"r²SCAN": -192, "HSE06": -208, "PBEsol": -127}}}, "classical_rates_with_an_assumed_prefactor_of_1e13_per_s": {"at_400_°C": {"log10_of_hops_per_s": {"r²SCAN": -1.1, "HSE06": -0.9, "PBEsol": -3.5}, "factor_at_1_GPa_of_pressure": {"r²SCAN": 0.77, "HSE06": 0.78, "PBEsol": 0.88}, "range_of_the_methods_in_decades": 2.6}}}, "agreement_of_the_methods": "Each of the defect's volumes and slopes has 3 methods. Of the 12 that aren't close to zero, they differ on the sign of 1 (the biaxial slope for the barrier on (1 0 0)), and their range is a median 43% of the largest size.", "series_in_r²SCAN": {"hydrostatic_pressure": {"volume_change_%": [-1.5, 0.0, 1.5], "pressure_GPa": [6.04, 0.0, -5.69], "lowest_form": {"change_in_formation_energy_meV": [606, 0, -590], "mean_distance_from_Mn_to_its_4_nearest_B_Å": [1.806, 1.815, 1.824]}, "saddle": {"change_in_formation_energy_meV": [697, 0, -679], "mean_distance_from_Mn_to_its_3_nearest_B_Å": [1.827, 1.835, 1.843]}, "barrier_eV": [1.972, 1.881, 1.792]}, "biaxial_strain_on_(0 0 1)_unless_another_is_named": {"strain_%": [-2.0, -1.0, 0.0, 1.0, 2.0], "stress_GPa": [-19.91, -9.59, 0.0, 8.9, 17.17], "volume_change_per_unit_strain": 1.58, "lowest_form": {"plane": ["(0 1 0)", "(0 1 0)", null, "(0 0 1)", "(0 0 1)"], "change_in_formation_energy_meV": [1200, 599, 0, -679, -1346], "mean_distance_from_Mn_to_its_4_nearest_B_Å": [1.795, 1.805, 1.815, 1.825, 1.836]}, "saddle": {"change_in_formation_energy_meV": [1277, 695, 0, -721, -1439], "mean_distance_from_Mn_to_its_3_nearest_B_Å": [1.812, 1.821, 1.835, 1.843, 1.851]}, "barrier_eV": [1.958, 1.978, 1.881, 1.839, 1.788]}, "uniaxial_stress_along_[1 1 0]_unless_another_is_named": {"strain_%": [-1.0, 0.0, 1.0], "stress_GPa": [-9.6, 0.0, 8.99], "volume_change_per_unit_strain": 0.79, "lowest_form": {"direction": ["[1 -1 0]", null, "[1 1 0]"], "change_in_formation_energy_meV": [110, 0, -580], "mean_distance_from_Mn_to_its_4_nearest_B_Å": [1.816, 1.815, 1.826]}, "saddle": {"direction": ["[1 1 0]", null, "[1 -1 0]"], "change_in_formation_energy_meV": [205, 0, -554], "mean_distance_from_Mn_to_its_3_nearest_B_Å": [1.833, 1.835, 1.838]}, "barrier_eV": [1.975, 1.881, 1.907]}}, "run_times": ["r²SCAN relaxation and search for lower states of the perfect supercell, in the DFT code (256 atoms): 100 s on 8 vCPUs (AMD EPYC).", "r²SCAN relaxation and search for lower states, in the DFT code (257 atoms): 295 s on 8 vCPUs (AMD EPYC 9755).", "r²SCAN relaxations and searches for lower states under strain of the perfect supercell, in the DFT code, 5 runs (256 atoms): 153 to 380 s each on 8 vCPUs (AMD EPYC).", "r²SCAN relaxations and searches for lower states under strain, in the DFT code (257 atoms): 1,970 s on 8 vCPUs (AMD EPYC 9755).", "r²SCAN saddle search and search for lower states, in the DFT code (257 atoms): 12,453 s on 8 vCPUs (AMD EPYC 9755).", "r²SCAN saddle searches and searches for lower states under strain, in the DFT code (257 atoms): 24,286 s on 8 vCPUs (AMD EPYC).", "HSE06 relaxation and search for lower states of the perfect supercell, in the DFT code (256 atoms): 29 s on one H200.", "HSE06 relaxation and search for lower states, in the DFT code (257 atoms): 34 s on one H100.", "HSE06 saddle search and search for lower states, in the DFT code (257 atoms): 596 s on one H100.", "PBEsol relaxation and search for lower states of the perfect supercell, in the DFT code (256 atoms): 63 s on 8 vCPUs (AMD EPYC).", "PBEsol relaxation and search for lower states, in the DFT code (257 atoms): 251 s on 8 vCPUs (AMD EPYC 9755).", "PBEsol saddle search and search for lower states, in the DFT code (257 atoms): 2,506 s on 8 vCPUs (AMD EPYC 9755)."]}